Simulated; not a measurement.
{"formula": "V2PtC", "space_group": "R-3m", "property": "plasma frequency and Fermi velocity", "method": {"name": "r²SCAN", "program": "The DFT code and BoltzTraP2 26.3.1", "known_error": "In our tests on 28 metals, its plasma frequencies missed the measured ones by 13% in the median and were mostly too high, most of all in the magnets Fe and FeSn, at 1.7 and 2.6 times the measured."}, "notes": ["BoltzTraP2 interpolated the bands from 515 irreducible k-points. The sums over the Fermi surface are at 300 K, without spin–orbit coupling. The plasma frequency is Drude's, unscreened. All electrons are taken to have one mean free path λ, which isn't calculated. Correlations that make electrons heavier are left out."], "structure": {"cell": {"a": 2.874, "c": 19.692}, "sites": [["V", "6c", 0, 0, 0.2227], ["Pt", "3a", 0, 0, 0], ["C", "3b", 0, 0, 0.5]], "relaxed_in": "r²SCAN", "starting_structure": "a calculated one from the Alexandria database"}, "values": {"plasma_frequency_eV": 5.56, "rms_fermi_velocity_1e5_m_per_s": 4.98, "resistivity_times_mean_free_path_1e-16_ohm_m2": 8.37, "lowest_plasma_frequency_eV": 3.28, "highest_plasma_frequency_eV": 6.4, "resistivity_times_mean_free_path_along_best_axis_1e-16_ohm_m2": 6.33, "resistivity_times_mean_free_path_along_worst_axis_1e-16_ohm_m2": 23.4}, "ground_state": {"method": "r²SCAN", "program": "dft", "energy_above_hull_meV_per_atom": 32, "magnetic_order": "none"}, "notes_on_the_results": {"notes": ["The plasma frequency is 6.40 eV in the ab plane and 3.28 along c, with a root mean square of 5.56. On their own k-mesh, these sums have 0.56 states per eV and atom at the Fermi level.", "The resistivity times λ is 6.33 × 10⁻¹⁶ Ω m² in the ab plane and 23.4 along c, with a harmonic mean of 8.37."]}, "run_times": {"this_property": ["r²SCAN single point with band energies, 3 runs (4 atoms, 968 k-points): from 9 s (bands at 198 k-points) to 12 s (bands at 515 k-points) on 4 vCPUs (AMD EPYC), summing to 32 s.", "BoltzTraP2, band interpolation and Boltzmann transport, 2 runs (4 atoms, 6 bands): 10 s (198 irreducible k-points) and 12 s (515 irreducible k-points) on 4 vCPUs (AMD EPYC).", "Together these used 3.6 vCPU-minutes."]}}